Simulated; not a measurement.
{"formula": "GaAlAs2", "space_group": "P-4m2", "property": "a dopant's or impurity's charge states, levels and formation energy", "of": {"defect": "Sc on Al's site"}, "series": ["Guests on Al's site in GaAlAs2 (P-4m2)", "Sc on Al's site in different crystals"], "results": {"r²SCAN": {"method": {"name": "r²SCAN supercell at one k-point, searched from several starting structures in PBEsol, corrected for its size, and set against HSE06's band edges, with the energies of the states that are stable or nearly so from a larger supercell of 96 atoms at four k-points", "program": "VASP 6.6.1 for the supercells and the alignment of the band edges, and our DFT code for the host's permittivities, gap in HSE06 and competing phases, with our own scripts for the search, the relaxations and the size correction", "known_error": "As it's run here, against 16 measured levels of s and p elements on a site (12 in Si or Ge), this method was 0.09 eV off on average, or 7% of the gap (34% at worst), where guessing mid-gap is 31% off. That passed our mark. It gave no value for 2 more. The tests of the method as it's run here weren't blind: the calculation, and our rules for which values count, were refined after results on those cases had been seen, though nothing was fitted to them. Formation energies were checked only for 8 interstitial 3d metals in Si, and were 0.43 eV (16%) from measured ones on average, and mostly too low.", "formation_energies": "They are VASP's, all lowered by 0.02 eV, which is our DFT code's difference from it on single points at a charge of 0, each with its own elements. That is because VASP's PAW files here are lighter."}, "values": {"host_band_gap_in_HSE06_eV": 1.85, "stable_charges": [0], "transition_levels": [], "formation_energy_with_fermi_level_at_valence_band_top_eV": {"0": 1.58, "-1": 3.72}, "formation_energy_with_fermi_level_in_mid_gap_eV": 1.58, "growth_for_these_energies": {"favours_the_defect": "most", "chemical_potentials_from_elements_at_0_K_eV": {"Sc": -2.29, "Al": -0.34}, "in_equilibrium_with": ["solid AlAs from the Materials Project", "solid ScAs from the Materials Project"]}}, "bader_charges": {"method": "Bader's partition of r²SCAN's density in our DFT code, on VASP's structures and spins, in units of e. They are usually much smaller than formal charges.", "by_the_cell's_charge": {"0": {"guest": 1.67, "atom_that_it_replaces": 2.11, "nearest_neighbours": [{"element": "As", "count": 4, "mean_charge": -1.36, "in_the_perfect_crystal": -1.45}]}}}, "second_code": {"method": "Our DFT code repeated the stable states in r²SCAN as single points on VASP's structures and spins, with its own PAW files and its own energies of the elements. It then searched each for a lower electronic state, with the spin free and the atoms held. The structures, the band edges, any change in a larger supercell and any hydrogen-like estimate are taken from the first calculation, so those aren't checked.", "formation_energy_from_the_elements_in_mid_gap": {"VASP_eV": -0.34, "dft_eV": -0.36, "difference_as_percent": -5.6}, "search_by_charge": {"0": "It found no state more than 0.05 eV lower."}}}, "HSE06": {"method": {"name": "HSE06 supercell at one k-point, with the atoms relaxed from where r²SCAN left them after a search in PBEsol, and corrected for its size, with r²SCAN's changes of energy in a larger supercell of 96 atoms at four k-points", "program": "Our DFT code, after the semilocal runs in VASP 6.6.1, with our own scripts for the search, the relaxations and the size correction", "known_error": "As it's run here, against 18 measured levels of s and p elements on a site (13 in Si or Ge), this method was 0.08 eV off on average, or 9% of the gap (36% at worst), and mostly too high, where guessing mid-gap is 32% off. That passed our mark. The tests of the method as it's run here weren't blind: the calculation, and our rules for which values count, were refined after results on those cases had been seen, though nothing was fitted to them."}, "values": {"host_band_gap_eV": 1.85, "stable_charges": [0], "transition_levels": []}}, "DD-RSH-CAM": {"method": {"name": "DD-RSH-CAM supercell at one k-point, with the atoms relaxed from where r²SCAN left them after a search in PBEsol, and corrected for its size, with r²SCAN's changes of energy in a larger supercell of 96 atoms at four k-points", "program": "Our DFT code, after the semilocal runs in VASP 6.6.1, with our own scripts for the search, the relaxations and the size correction", "known_error": "As it's run here, against 16 measured levels of s and p elements on a site (13 in Si or Ge), this method was 0.10 eV off on average, or 10% of the gap (42% at worst), and mostly too high, where guessing mid-gap is 31% off. That passed our mark. It gave no value for 2 more. The tests of the method as it's run here weren't blind: the calculation, and our rules for which values count, were refined after results on those cases had been seen, though nothing was fitted to them."}, "values": {"host_band_gap_eV": 2.01, "stable_charges": [0], "transition_levels": []}}}, "agreement": "The functionals r²SCAN, HSE06 and DD-RSH-CAM agree that this defect stays neutral, with no donor or acceptor level. These results aren't independent: the hybrids start from r²SCAN's structures and spins, or from each other's, and try no other charge, and r²SCAN takes HSE06's band edges.", "formation_energy_from_the_elements_in_mid_gap": {"about": "The guest comes from its element at 0 K, and any atom that it replaces returns to its own, so no compound limits their chemical potentials. The Fermi level is in the middle of HSE06's gap, and each method has its own lowest charge there. The elements have r²SCAN's structures and magnetic orders in each method, but for weak moments and moves worth under 0.05 eV, and any change that r²SCAN found in a larger supercell is added in each. Unless it's noted otherwise, the r²SCAN and rev-vdW-DF2 values are VASP's, shifted by our DFT code's difference from it on single points in r²SCAN. The HSE06 value comes from the same code and supercells as its levels, with no dispersion forces. The rev-vdW-DF2 value comes from single points in VASP on r²SCAN's structures and spins, at each charge within 0.5 eV of the lowest in r²SCAN. HSE06's and rev-vdW-DF2's formation energies haven't been checked against measurements. HSE06's value rests on elemental Sc, and a hybrid is poorly suited to a metal with partly filled d bands.", "r²SCAN": {"program": "VASP, shifted towards our DFT code", "charge": 0, "energy_eV": -0.36}, "HSE06": {"program": "our DFT code", "charge": 0, "energy_eV": -0.32, "by_charge_with_fermi_level_at_valence_band_top_eV": {"0": -0.32}}, "rev-vdW-DF2": {"program": "VASP, shifted towards our DFT code", "charge": 0, "energy_eV": -0.11}, "agreement": {"on_the_sign": "they agree", "spread_eV": 0.25, "spread_as_percent_of_the_mean_size": 95}}, "explaining_quantities": {"about": "These are for the first supercell, and the charges that came out stable, except those whose energy is only an estimate. Each functional relaxes from the last one's structure, and stops once it's predicted to gain under 8 meV more (16 in r²SCAN, after its first step), so distances may be a few hundredths of an Å off its own minimum, or still the last one's. One k-point can split bonds that should be equal, by as much as 6% for a soft centre in a narrow gap, and so a splitting of that size doesn't show a real distortion. A guest's move off its site may be false too. Orbitals are Kohn–Sham ones at the supercell's one k-point, which misses the band edges, and count from that functional's own valence-band top with no correction for the cell's charge, so they aren't transition levels. The nearest atoms needn't all be bonded.", "host_band_edges_on_r²SCAN's_structure_with_the_mean_potentials_aligned": {"r²SCAN": {"valence_band_top_eV": 0.0, "conduction_band_bottom_eV": 1.45}, "HSE06": {"valence_band_top_eV": -0.2, "conduction_band_bottom_eV": 1.65}}, "host_static_permittivity_in_r²SCAN_principal_values": [11.8, 11.8, 11.8], "r²SCAN": {"moments_and_shares": "within VASP's atomic spheres", "nearest_atoms_of_the_replaced_atom_Å": {"As": [2.45, 2.45, 2.46, 2.45]}, "by_charge": {"0": {"no_atom_moved_in_this_functional": true, "nearest_atoms_Å": {"As": [2.57, 2.58, 2.58, 2.58]}, "guest_off_its_site_Å": 0.03, "largest_move_of_a_host_atom_Å": 0.15, "the_cell's_moment_μB": 0, "highest_filled_orbital": {"eV": -0.19, "percent_on_the_guest": 6}, "lowest_empty_orbital": {"eV": 1.84, "percent_on_the_guest": 52}}}}, "HSE06": {"moments_and_shares": "Hirshfeld's and Voronoi's, in our DFT code", "nearest_atoms_of_the_replaced_atom_Å": {"As": [2.45, 2.45, 2.46, 2.45]}, "by_charge": {"0": {"nearest_atoms_Å": {"As": [2.59, 2.6, 2.6, 2.6]}, "guest_off_its_site_Å": 0.02, "largest_move_of_a_host_atom_Å": 0.16, "the_cell's_moment_μB": 0, "highest_filled_orbital": {"eV": -0.23, "percent_on_the_guest": 3}, "lowest_empty_orbital": {"eV": 2.28, "percent_on_the_guest": 23}}}}, "DD-RSH-CAM": {"moments_and_shares": "Hirshfeld's and Voronoi's, in our DFT code", "nearest_atoms_of_the_replaced_atom_Å": {"As": [2.45, 2.45, 2.45, 2.45]}, "by_charge": {"0": {"nearest_atoms_Å": {"As": [2.6, 2.6, 2.6, 2.6]}, "guest_off_its_site_Å": 0.02, "largest_move_of_a_host_atom_Å": 0.17, "the_cell's_moment_μB": 0, "highest_filled_orbital": {"eV": -0.22, "percent_on_the_guest": 3}, "lowest_empty_orbital": {"eV": 2.39, "percent_on_the_guest": 17}}}}}, "structure": {"host": {"relaxed_in": "r²SCAN", "relaxed_by": "our DFT code", "cell": {"a": 4.014, "c": 5.669}, "sites": [["Ga", "1a", 0, 0, 0], ["Al", "1c", 0.5, 0.5, 0.5], ["As", "2g", 0, 0.5, 0.2507]], "starting_structure": "an ordered model of a disordered alloy, made by putting other elements into a structure from the Materials Project or the Crystallography Open Database and relaxing it with the learned potential PET-OMat"}, "defect_in_r²SCAN": {"supercell_vectors_Å": [[-4.014, -8.028, -5.669], [4.014, -8.028, 5.669], [-8.028, 4.014, 5.669]], "the_16_nearest_atoms_from_the_guest_by_charge_Å": {"0": [["As", 0.0, 2.11, 1.48], ["As", -0.01, -2.11, 1.47], ["As", 2.09, -0.01, -1.52], ["As", -2.1, -0.02, -1.51], ["Al", -0.01, 4.02, -0.03], ["Al", 4.02, 0.0, -0.02], ["Al", 0.01, -4.03, -0.02], ["Ga", 2.02, -2.04, 2.84], ["Ga", -2.03, 2.03, 2.84], ["Al", -4.04, -0.02, -0.05], ["Ga", 2.03, 2.04, 2.85], ["Ga", -2.03, -2.04, 2.85], ["Ga", -2.04, 2.01, -2.89], ["Ga", 2.02, 2.01, -2.9], ["Ga", 2.02, -2.04, -2.89], ["Ga", -2.04, -2.03, -2.89]]}}}, "notes": {"on all the methods": ["Charges from +2 to −4 were calculated, in a supercell of 48 atoms whose images lie 10.6 Å apart. There, at one mean-value k-point, away from Γ, VASP relaxed 34 defect structures with PBEsol, and then, with r²SCAN, the best at each charge that the defect held. A relaxation stops, often at its first step in the second functional, once it is predicted to gain under 4 meV more in the first or 8 meV in the second (16 after its first step), and that gain is counted. One that runs out of steps may have up to 50 meV left. The size correction (after Kumagai and Oba) uses a static permittivity of 11.8. Of the structures in PBEsol, 8 began from random distortions, at charges of 0 and −1. Where PBEsol left other forms near the best there, the lowest few were relaxed in r²SCAN too. That stage found no clearly lower state that is counted.", "An electron that might trap itself beside it wasn't sought.", "Only the nearest neighbours are listed, so longer bonds may be left out.", "Every value leaves out spin–orbit coupling, which in r²SCAN narrows the host's gap by 0.10 eV (7%).", "The host was relaxed with its symmetry kept. On a coarser k-mesh that both codes took, VASP's gap with the supercell's PAW files differs from our DFT code's in HSE06 by −0.003 eV (−0.2%), and in DD-RSH-CAM by −0.003 eV (−0.2%).", "DD-RSH-CAM's share of exact exchange comes from the electronic permittivity in r²SCAN, and wasn't made self-consistent. Fitted to the screening in the random-phase approximation on r²SCAN's bands, its inverse range is 1.20 Å⁻¹.", "The search can still miss a lower structure. In 91 settled defects of a random sample, twelve further random starting structures at each charge that they held lowered the least energy at some Fermi level by over 0.1 eV in 11, in r²SCAN's first supercell. The median of those falls was 0.4 eV (17% of the gap), and the largest 1.9 eV. Counting unstable charges too, 27 of 424 states fell by over 0.1 eV. This record's values include no such further random structures.", "To scale any error here, 0.1 eV is 5.4% of this crystal's gap in HSE06. The tests and other runs of ours that the methods' notes cite mostly used earlier builds of the programs."], "on r²SCAN": ["Aligned by the mean electrostatic potential, HSE06's valence-band top lies 0.20 eV below r²SCAN's, and its conduction-band bottom 0.19 eV above r²SCAN's, whose gap is 1.45 eV with the supercell's settings. Unless it is said below, a deep level stays put while those edges move, so its depth changes by that edge's shift.", "With r²SCAN, VASP also relaxed the states that are stable or nearly so in a larger supercell, of 96 atoms whose images lie 13.9 Å apart, and corrected them likewise. That changed their energies by +0.05 eV at 0. In that cell they and the perfect crystal were last relaxed with four k-points in place of one, which by itself changed their energies by up to 0.02 eV. One more state was run in that cell, but at a charge of −1, a carrier that was held in the first cell didn't stay localised there by our test, which can be too strict, so its energy is less sure. The results include those changes, while the structures are the first cell's. Any other charge takes the change of the nearest one that was repeated. Counting from the valence-band top, the first cell alone gave no level in the gap.", "The defect is neutral at every Fermi level, with no level in the gap. No negative state was found to be stable in the gap (though the crossing (0/−1) lies only 0.29 eV inside the conduction band).", "At a charge of 0, it has 4 As at 2.58 Å, where Al had 4 As at 2.45 Å.", "These energies put the crystal 4 meV per atom above its competing phases of other formulas, which is within the functional's error, so it is taken as level with them, which narrows the chemical potentials' range or fixes them.", "Where Sc has a partly filled d or f shell, its levels are less sure, since r²SCAN misplaces such a shell.", "With the Fermi level at the valence-band top, the formation energy is 6.42 eV at a charge of −2, 9.56 eV at −3 and 12.73 eV at −4. By these runs those charges are never stable, and in a larger cell the defect may not keep them.", "The chemical potentials rest on energies at 0 K in r²SCAN, by our DFT code, of the elements, the host and any competing phases, each relaxed within its symmetry and searched for lower magnetic states in small cells. Those phases were picked from lists of known and predicted crystals by earlier calculations and learned potentials' estimates, so one may have been missed. Unmeasured cells that seem to be only the host with a little of the guest weren't counted.", "The formation energy depends only on the difference between the two chemical potentials, and other pairs may give the same."], "on HSE06": ["Our DFT code then relaxed the perfect cell and five of the defect's structures in HSE06, on the same lattice. The perfect cell's atoms hardly moved. The valence-band top and the gap of 1.85 eV are HSE06's by our DFT code for the crystal's own cell, whose atoms were relaxed likewise, but on a k-mesh and with its symmetry kept. That hardly changed the gap.", "At each structure's end our DFT code searched for a lower electronic state, with the net spin free. The atoms were held in that search, so it can miss a state that is lower only once they have moved. For the states that count it found none more than 0.03 eV lower.", "With r²SCAN, VASP also relaxed the states that are stable or nearly so in a larger supercell, of 96 atoms whose images lie 13.9 Å apart, and corrected them likewise. That changed their energies by +0.05 eV at 0. In that cell they and the perfect crystal were last relaxed with four k-points in place of one, which by itself changed their energies by up to 0.02 eV. One more state was run in that cell, but at a charge of −1, a carrier that was held in the first cell didn't stay localised there by our test, which can be too strict, so its energy is less sure. HSE06 wasn't run in that cell, and its energies at those charges are given the same changes. Any other charge takes the change of the nearest one that was repeated.", "The defect is neutral at every Fermi level, with no level found in the gap. No positive state was found to be stable in the gap. No negative state was found to be stable in the gap (though the crossing (0/−1) lies only 0.36 eV inside the conduction band).", "Counting from the valence-band top, the study from r²SCAN's energies, in the same gap, has no level in the gap.", "At a charge of 0, it has 4 As at 2.60 Å, where Al had 4 As at 2.45 Å.", "The defect's own relaxation in HSE06 gained 0.00 eV at 0, 0.00 eV at −1, 0.00 eV at −2, 0.00 eV at −3 and 0.00 eV at −4.", "Where Sc has a partly filled d or f shell, its levels are less sure, since its starting structures and spins come from semilocal functionals, and a hybrid too can misplace such a shell."], "on DD-RSH-CAM": ["Our DFT code then relaxed the perfect cell and five of the defect's structures in DD-RSH-CAM, on the same lattice. The perfect cell's atoms moved by up to 0.01 Å, which gained 0.01 eV, and the defect's structures were given the same moves beforehand. The valence-band top and the gap of 2.01 eV are DD-RSH-CAM's by our DFT code for the crystal's own cell, whose atoms were relaxed likewise, but on a k-mesh and with its symmetry kept. That narrowed the gap by 0.01 eV. DD-RSH-CAM's share of exact exchange falls from 100% at short range to 10% at long range, which is the inverse of the crystal's electronic permittivity, and is half way between at 0.4 Å.", "At each structure's end our DFT code searched for a lower electronic state, with the net spin free. The atoms were held in that search, so it can miss a state that is lower only once they have moved. For the states that count it found none more than 0.03 eV lower.", "With r²SCAN, VASP also relaxed the states that are stable or nearly so in a larger supercell, of 96 atoms whose images lie 13.9 Å apart, and corrected them likewise. That changed their energies by +0.05 eV at 0. In that cell they and the perfect crystal were last relaxed with four k-points in place of one, which by itself changed their energies by up to 0.02 eV. One more state was run in that cell, but at a charge of −1, a carrier that was held in the first cell didn't stay localised there by our test, which can be too strict, so its energy is less sure. DD-RSH-CAM wasn't run in that cell, and its energies at those charges are given the same changes. Any other charge takes the change of the nearest one that was repeated.", "The defect is neutral at every Fermi level, with no level found in the gap. No positive state was found to be stable in the gap. No negative state was found to be stable in the gap (though the crossing (0/−1) lies only 0.26 eV inside the conduction band).", "Counting from the valence-band top, the study from r²SCAN's energies, in HSE06's gap of 1.8 eV, has no level in the gap.", "At a charge of 0, it has 4 As at 2.60 Å, where Al had 4 As at 2.45 Å.", "The defect's own relaxation in DD-RSH-CAM gained 0.01 eV at 0, 0.00 eV at −1, 0.00 eV at −2, 0.01 eV at −3 and 0.01 eV at −4.", "Where Sc has a partly filled d or f shell, its levels are less sure, since its starting structures and spins come from semilocal functionals, and a hybrid too can misplace such a shell."]}, "run_times": ["HSE06 single point, with a search for lower states, in our DFT code (48 atoms): 100 s on 8 vCPUs (AMD EPYC).", "HSE06 relaxation, with a search for lower states, in our DFT code, 6 runs (48 atoms): 65 to 490 s each on 8 vCPUs (AMD EPYC, Intel Xeon).", "HSE06 band edges of the host in our DFT code (4 atoms): 5 s on 16 vCPUs (AMD EPYC).", "HSE06 relaxation of the host's own cell in our DFT code (4 atoms): 9 s on 8 vCPUs (AMD EPYC).", "HSE06 band edges of the host in our DFT code (4 atoms): 15 s on 8 vCPUs (Intel Xeon).", "DD-RSH-CAM single point, with a search for lower states, in our DFT code (48 atoms): 183 s on 8 vCPUs (AMD EPYC).", "DD-RSH-CAM relaxation, with a search for lower states, in our DFT code, 6 runs (48 atoms): 120 to 597 s each on 8 vCPUs (AMD EPYC, Intel Xeon).", "DD-RSH-CAM band edges of the host in our DFT code (4 atoms): 6 s on 16 vCPUs (AMD EPYC).", "DD-RSH-CAM relaxation of the host's own cell in our DFT code (4 atoms): 11 s on 8 vCPUs (AMD EPYC).", "DD-RSH-CAM band edges of the host in our DFT code (4 atoms): 22 s on 8 vCPUs (Intel Xeon).", "HSE06 single point of a reference in our DFT code, 2 runs (1 to 2 atoms): 11 to 18 s each on 8 vCPUs (AMD EPYC).", "r²SCAN single point, with a search for lower states, in our DFT code, 2 runs (48 atoms): 27 to 30 s each on 8 vCPUs (AMD EPYC).", "r²SCAN single point of a reference in our DFT code, 2 runs (1 to 2 atoms): 2 to 13 s each on 8 vCPUs (AMD EPYC)."]}